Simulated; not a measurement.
{"material": "amorphous SiO₂/largely crystalline HfO₂ with an oxide layer of 50% Sc and 50% W", "family": "dipole layers between amorphous silica and largely crystalline hafnia", "design": {"dopant": "W", "codopant": "Sc", "share": 50}, "added_cations_1e14_per_cm2": {"Sc": 3.63, "W": 3.63}, "method": "Learned potentials made this structure. NEP89 quenched the two films, and PET-MAD relaxed them, and then, with every mass set to 25 u, melted the middle of the stack at 5000 K, held it at 3200 K for 4.5 ps, cooled it to 1400 K in 9 ps and then to 100 K, and relaxed it. r²SCAN at 500 eV (PAW, Γ point, dipole correction) then relaxed it for up to 12 steps, towards 0.12 eV/Å. Atoms tagged 0 stayed where the potentials put them, and those tagged 2 moved as one body. The undoped stacks' and crystalline oxides' values were calculated beforehand in the DFT code, with the same PAW files. A threshold shift is the vacuum step of a blank, which is the same stack with a layer of HfO₂, less this stack's.", "check_against_measurements": "This method missed its check: for six elements, differences between mean shifts were 0.32 V off, where 0.25 was allowed and predicting no change gives 0.44. That supports a large change's direction, and not its size. The other quantities are unchecked. Measured with Sc alone, in other stacks: −0.05 V for a whole film of its oxide, with fixed charge taken out (Adachi et al., ECS Transactions 11(4), 157, 2007). No measured shift was compared for W.", "limits": "There is no silicon channel, gate metal or fixed charge, and the layer was put at the interface by hand. The potentials have no explicit long-range electrostatics. PET-MAD's energies favour large dipoles more than r²SCAN's do, so it probably exaggerates differences between layers. The slab's free faces can set its gap. The melt's height is fixed by an assumed volume for each oxide, which the added thickness mostly repeats.", "note": "This is one small glass. Its step scatters from glass to glass by 0.6 to 1.2 V, depending on the layer, so only the mean of many is a prediction. A state's shares are as the DFT code divides it among the atoms, and another division would give other shares.", "zero_of_the_shifts": "The blank only adds HfO₂ to HfO₂, which should shift nothing, yet its vacuum step lies 0.26 ± 0.05 V from that of the stack with no layer, for an unknown cause. So the zero of these shifts is unsure by about that much, and those from the blank were mostly more negative than the measured ones. This layer's mean shift is negative from the blank and positive from the stack with no layer, so the calculation doesn't show which way it moves a threshold.", "threshold_shift_of_all_cells_V": {"mean": -0.121, "standard_error": 0.074, "cells": 128, "mean_from_the_stack_with_no_layer": 0.144}, "r2SCAN": {"vacuum_step_hafnia_less_silica_eV": -1.105, "slab_gap_eV": 3.019, "highest_filled_state_shares": {"Si": 0.0, "O": 0.95, "Hf": 0.05, "Sc": 0.0, "W": 0.0}, "lowest_empty_state_shares": {"Si": 0.01, "O": 0.36, "Hf": 0.02, "Sc": 0.03, "W": 0.58}, "threshold_shift_V": -0.987, "largest_force_left_eV_per_angstrom": 0.732, "dopants": {"Sc": {"effective_coordination_number": 4.73, "oxygen_bond_angstrom": 2.038, "share_of_its_oxygens_on_Si": 0.17, "share_of_its_oxygens_on_Hf": 0.33}, "W": {"effective_coordination_number": 4.22, "oxygen_bond_angstrom": 1.801, "share_of_its_oxygens_on_Si": 0.06, "share_of_its_oxygens_on_Hf": 0.39}}, "Si_O_Si_bridges": 46, "oxygens_on_one_Si": 4, "O_O_bonds": 0}, "structure_from_the_learned_potentials": {"cell_angstrom": [10.5, 10.5, 30.0], "elements": "Si O Si Si Si O O O O Si O O Si O O O O O Si O O Si O O Si Si O Si O Si O O O O Si O O Si O Si O O O Si Si O Si Si Si O Si O O O Si O O O O O O O O Si O O O O O Si O O O Hf Hf Hf Hf Hf Hf O Hf O Hf O O O O O Hf Hf O O O O Hf O O O Hf O O O O O Hf O O O O Hf Hf Hf Hf O O O O O O O O Hf O Hf O O O Hf O O O O Hf O O O O Hf O Hf O O Hf O O O Sc O O O O O O O Sc Sc O O W O O O O W O O W O W Sc", "tags": "11110110001110111110001100100110001001000111100100111100011001000011011112122121111121212221122221111212121121221211221111211221112211222222122211111111111111111111111111", "positions_angstrom": [[9.33, 8.703, 11.8], [8.844, 10.219, 11.814], [6.627, 7.714, 12.024], [2.158, 7.02, 9.507], [8.864, 7.868, 6.471], [10.09, 2.075, 12.21], [1.18, 5.745, 9.651], [5.533, 2.681, 6.809], [7.373, 4.471, 6.169], [2.384, 2.802, 9.024], [2.967, 9.565, 12.68], [9.429, 4.277, 10.38], [5.072, 5.014, 12.046], [10.433, 10.126, 8.7], [4.496, 10.026, 10.573], [8.831, 1.362, 9.874], [9.333, 7.994, 10.32], [3.162, 1.636, 9.817], [7.998, 7.476, 9.528], [9.747, 3.645, 5.52], [7.304, 3.575, 8.613], [9.928, 2.061, 5.9], [6.168, 6.178, 12.386], [0.323, 8.71, 12.411], [4.35, 5.27, 8.929], [6.373, 3.944, 7.319], [2.295, 7.805, 10.905], [0.784, 9.171, 7.687], [3.167, 4.187, 8.809], [2.679, 5.848, 14.04], [0.933, 4.698, 11.991], [6.188, 0.344, 5.79], [8.029, 0.079, 7.635], [1.421, 7.861, 8.373], [0.552, 4.498, 10.474], [2.064, 2.247, 7.561], [4.922, 0.519, 8.143], [5.946, 2.025, 11.904], [10.311, 8.581, 6.55], [8.949, 4.845, 6.302], [3.718, 6.763, 9.008], [2.056, 7.23, 13.505], [8.143, 7.905, 12.613], [8.477, 4.579, 9.133], [4.559, 0.857, 9.664], [1.906, 10.106, 7.004], [2.13, 1.106, 6.428], [8.906, 1.301, 11.502], [5.07, 1.144, 6.642], [5.334, 5.141, 7.66], [4.481, 9.916, 12.194], [5.526, 8.747, 12.637], [5.642, 1.871, 10.333], [7.692, 5.903, 9.591], [7.746, 10.481, 6.03], [3.649, 1.097, 5.844], [9.071, 6.394, 5.796], [4.951, 4.964, 10.438], [5.497, 3.474, 12.568], [9.815, 1.931, 7.529], [0.899, 1.515, 5.429], [5.032, 0.904, 12.744], [9.45, 4.824, 7.858], [9.256, 0.728, 8.468], [8.181, 7.773, 7.956], [7.981, 8.925, 5.59], [3.762, 5.308, 12.943], [7.511, 1.896, 12.117], [8.751, 1.072, 5.312], [1.902, 8.347, 12.366], [6.74, 8.043, 10.414], [1.062, 3.107, 9.835], [0.028, 0.87, 19.134], [7.038, 9.087, 24.258], [5.316, 7.33, 19.351], [8.788, 6.502, 23.159], [5.285, 1.251, 23.157], [3.525, 4.758, 20.557], [5.286, 6.5, 23.161], [5.292, 7.352, 17.162], [7.038, 4.732, 20.57], [7.05, 3.273, 19.086], [8.869, 2.239, 19.339], [5.29, 6.187, 21.037], [1.785, 10.382, 24.628], [8.81, 3.674, 20.844], [0.041, 5.094, 22.68], [0.06, 8.546, 19.186], [0.037, 9.089, 24.259], [1.786, 6.501, 23.164], [0.033, 10.343, 22.675], [8.667, 0.971, 20.954], [0.03, 3.357, 19.048], [3.534, 10.338, 22.673], [0.037, 3.837, 24.261], [7.038, 2.364, 22.869], [1.784, 2.687, 24.685], [5.26, 3.668, 20.79], [8.807, 7.455, 19.415], [5.25, 8.917, 20.636], [8.841, 6.192, 21.017], [8.788, 7.938, 24.686], [6.94, 0.758, 18.783], [5.286, 10.379, 24.63], [7.02, 10.07, 20.491], [0.038, 7.62, 22.869], [0.072, 6.061, 19.019], [3.56, 0.883, 19.073], [8.784, 10.38, 24.634], [3.569, 10.112, 20.557], [8.788, 1.252, 23.159], [3.537, 9.087, 24.257], [0.057, 10.034, 20.572], [1.786, 7.941, 24.688], [5.356, 0.97, 20.96], [1.811, 0.945, 21.013], [7.038, 10.337, 22.674], [3.536, 7.613, 22.872], [1.932, 8.936, 20.739], [8.716, 8.968, 20.805], [3.476, 6.343, 15.42], [5.213, 2.246, 19.274], [0.036, 2.371, 22.866], [1.787, 2.164, 19.307], [7.072, 8.587, 18.875], [7.038, 7.614, 22.87], [8.784, 5.129, 24.631], [1.798, 7.447, 19.378], [8.666, 1.946, 17.183], [7.022, 6.12, 19.102], [5.287, 2.687, 24.683], [3.533, 5.086, 22.677], [0.06, 4.737, 20.601], [3.53, 3.378, 18.985], [7.034, 5.088, 22.675], [3.536, 2.364, 22.87], [5.284, 5.128, 24.633], [3.535, 3.836, 24.261], [8.788, 2.688, 24.686], [1.784, 1.253, 23.155], [1.798, 3.648, 20.807], [5.287, 7.938, 24.684], [7.037, 3.835, 24.259], [1.786, 5.13, 24.64], [7.343, 9.898, 16.363], [1.529, 4.804, 14.479], [5.231, 2.662, 15.036], [3.302, 2.889, 15.117], [9.004, 4.849, 16.22], [3.545, 9.127, 15.748], [3.557, 6.164, 19.105], [0.297, 2.591, 15.02], [5.496, 2.017, 17.031], [3.504, 8.557, 18.582], [10.446, 3.663, 13.289], [0.049, 6.051, 17.035], [6.23, 4.349, 15.293], [8.614, 4.657, 13.493], [1.7, 3.144, 15.956], [6.959, 1.63, 15.013], [1.697, 7.343, 17.179], [7.423, 6.898, 15.054], [1.425, 4.547, 17.033], [7.791, 5.17, 14.975], [1.792, 1.9, 17.215], [1.752, 6.2, 21.01], [7.163, 1.133, 16.742], [8.986, 7.336, 17.323], [3.5, 7.733, 16.704], [7.233, 7.996, 16.806]]}, "structure_after_r2SCAN": {"cell_angstrom": [10.5, 10.5, 30.0], "elements": "Si O Si Si Si O O O O Si O O Si O O O O O Si O O Si O O Si Si O Si O Si O O O O Si O O Si O Si O O O Si Si O Si Si Si O Si O O O Si O O O O O O O O Si O O O O O Si O O O Hf Hf Hf Hf Hf Hf O Hf O Hf O O O O O Hf Hf O O O O Hf O O O Hf O O O O O Hf O O O O Hf Hf Hf Hf O O O O O O O O Hf O Hf O O O Hf O O O O Hf O O O O Hf O Hf O O Hf O O O Sc O O O O O O O Sc Sc O O W O O O O W O O W O W Sc", "tags": "11110110001110111110001100100110001001000111100100111100011001000011011112122121111121212221122221111212121121221211221111211221112211222222122211111111111111111111111111", "positions_angstrom": [[9.413, 8.562, 11.833], [8.967, 10.083, 11.758], [6.668, 7.684, 12.016], [2.164, 7.028, 9.526], [8.864, 7.868, 6.471], [10.261, 1.879, 12.171], [1.196, 5.757, 9.77], [5.533, 2.681, 6.809], [7.373, 4.471, 6.169], [2.384, 2.802, 9.024], [3.038, 9.534, 12.743], [9.44, 4.27, 10.39], [5.137, 4.942, 11.969], [10.433, 10.126, 8.7], [4.49, 10.029, 10.588], [8.841, 1.33, 9.891], [9.397, 7.866, 10.343], [3.212, 1.672, 9.828], [8.04, 7.448, 9.529], [9.747, 3.645, 5.52], [7.304, 3.575, 8.613], [9.928, 2.061, 5.9], [6.099, 6.197, 12.353], [0.393, 8.527, 12.495], [4.35, 5.27, 8.929], [6.373, 3.944, 7.319], [2.345, 7.849, 10.902], [0.784, 9.171, 7.687], [3.167, 4.187, 8.809], [2.847, 5.68, 13.965], [0.967, 4.569, 12.068], [6.188, 0.344, 5.79], [8.029, 0.079, 7.635], [1.421, 7.861, 8.373], [0.559, 4.471, 10.54], [2.064, 2.247, 7.561], [4.922, 0.519, 8.143], [6.081, 1.996, 11.895], [10.311, 8.581, 6.55], [8.949, 4.845, 6.302], [3.718, 6.763, 9.008], [2.311, 7.13, 13.488], [8.18, 7.814, 12.638], [8.491, 4.564, 9.14], [4.588, 0.858, 9.672], [1.906, 10.106, 7.004], [2.13, 1.106, 6.428], [9.011, 1.172, 11.503], [5.07, 1.144, 6.642], [5.334, 5.141, 7.66], [4.535, 9.885, 12.198], [5.597, 8.746, 12.636], [5.735, 1.787, 10.343], [7.7, 5.887, 9.587], [7.746, 10.481, 6.03], [3.649, 1.097, 5.844], [9.071, 6.394, 5.796], [5.031, 4.929, 10.366], [5.743, 3.486, 12.423], [9.815, 1.931, 7.529], [0.899, 1.515, 5.429], [5.18, 0.85, 12.792], [9.45, 4.824, 7.858], [9.256, 0.728, 8.468], [8.181, 7.773, 7.956], [7.981, 8.925, 5.59], [3.715, 5.036, 12.736], [7.616, 1.718, 12.177], [8.751, 1.072, 5.312], [1.999, 8.275, 12.411], [6.808, 8.057, 10.419], [1.072, 3.106, 9.846], [0.684, -0.294, 19.053], [7.692, 7.848, 24.172], [5.962, 6.17, 19.3], [9.442, 5.264, 23.073], [5.94, 0.012, 23.07], [4.168, 3.58, 20.452], [5.94, 5.262, 23.074], [5.852, 6.451, 17.11], [7.685, 3.556, 20.46], [7.689, 2.118, 18.985], [9.522, 1.065, 19.251], [5.954, 4.978, 20.944], [2.439, 9.143, 24.541], [9.46, 2.482, 20.735], [0.695, 3.856, 22.594], [0.705, 7.406, 19.11], [0.692, 7.851, 24.172], [2.44, 5.262, 23.077], [0.688, 9.105, 22.588], [9.332, -0.235, 20.866], [0.68, 2.194, 18.927], [4.189, 9.1, 22.586], [0.692, 2.599, 24.174], [7.692, 1.126, 22.782], [2.439, 1.449, 24.598], [5.902, 2.482, 20.696], [9.493, 6.271, 19.305], [5.924, 7.722, 20.598], [9.5, 4.981, 20.895], [9.442, 6.7, 24.6], [7.658, -0.393, 18.681], [5.94, 9.141, 24.543], [7.691, 8.881, 20.413], [0.692, 6.381, 22.782], [0.732, 4.923, 18.855], [4.181, -0.27, 19.012], [9.439, 9.142, 24.547], [4.205, 8.9, 20.466], [9.442, 0.013, 23.072], [4.192, 7.849, 24.171], [0.687, 8.856, 20.495], [2.441, 6.702, 24.601], [6.013, -0.235, 20.857], [2.45, -0.255, 20.928], [7.693, 9.099, 22.587], [4.19, 6.375, 22.785], [2.544, 7.735, 20.733], [9.367, 7.75, 20.734], [3.974, 6.004, 15.14], [5.847, 1.069, 19.2], [0.691, 1.133, 22.78], [2.425, 0.98, 19.236], [7.733, 7.444, 18.805], [7.692, 6.375, 22.783], [9.438, 3.891, 24.544], [2.424, 6.279, 19.329], [9.337, 0.891, 17.063], [7.652, 4.968, 18.986], [5.941, 1.449, 24.597], [4.187, 3.848, 22.591], [0.704, 3.577, 20.456], [4.176, 2.225, 18.872], [7.689, 3.849, 22.589], [4.19, 1.126, 22.783], [5.939, 3.89, 24.546], [4.19, 2.597, 24.174], [9.443, 1.45, 24.6], [2.438, 0.014, 23.069], [2.442, 2.451, 20.7], [5.941, 6.7, 24.597], [7.691, 2.597, 24.172], [2.441, 3.892, 24.553], [8.203, 8.819, 16.278], [1.659, 4.81, 14.655], [5.771, 1.482, 15.131], [3.947, 2.258, 15.15], [9.7, 3.852, 15.909], [4.166, 8.62, 16.082], [4.207, 5.044, 19.043], [1.095, 1.916, 14.768], [6.116, 0.793, 17.017], [4.128, 7.502, 18.684], [10.834, 3.303, 13.377], [0.792, 5.122, 16.714], [6.828, 3.149, 15.263], [8.879, 3.987, 13.32], [2.366, 2.142, 15.982], [7.518, 0.496, 14.966], [2.373, 6.438, 17.16], [7.743, 5.871, 15.093], [2.101, 3.552, 17.0], [8.244, 4.19, 14.945], [2.393, 0.762, 17.071], [2.385, 4.981, 20.918], [7.864, 0.013, 16.673], [9.637, 6.223, 17.2], [4.124, 7.024, 16.703], [7.879, 6.972, 16.792]]}, "run_times": ["melt and quench of 2 cells with the learned potential PET-MAD, 64 runs (170 atoms): 4,254 to 5,451 s each on 4 vCPUs (AMD EPYC).", "r²SCAN relaxation, 128 runs (170 atoms): 150 to 1,060 s each on 16 vCPUs (AMD EPYC, Intel Xeon).", "HSE06 single point, 4 runs (170 atoms): 448 to 1,343 s each on 16 vCPUs (AMD EPYC, Intel Xeon)."]}